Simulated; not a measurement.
{"formula": "HfRhSb", "space_group": "F-43m", "property": "second-order optical susceptibility", "method": {"name": "r²SCAN perturbation theory to third order, for the electrons at low frequency with the ions held", "program": "The DFT code, with our own scripts for the figures over directions", "known_error": "In our tests on CdTe, ZnGeP₂, GaAs and ZnO, whose gaps in r²SCAN are under 1.5 eV, the largest entries were 1.2, 1.2, 1.35 and 3.2 times those measured with infrared light (ZnO's by Zu et al., arXiv:2304.14532), and a smaller entry was far rougher."}, "notes": ["The response has local fields but no excitons, and keeps r²SCAN's own gap, which is about 1.3 eV on its k-mesh, though a mesh can miss the band edges.", "d is half of χ⁽²⁾, in Voigt's notation with x, y and z along a, b and c. Symmetry, and Kleinman's at low frequency, gives the entries that aren't listed, and all change sign in the inverted crystal.", "A powder's d is Kurtz and Perry's root mean square over orientations, which ignores phase matching. The largest d is a size, without its sign.", "A direction in square brackets is a lattice vector's.", "The values leave out spin–orbit coupling.", "The remaining notes are on the crystal's structure and ground state.", "The gap in r²SCAN is typically 20 to 30% too narrow, by our tests."], "caution": "The crystal's structure or ground state is in some doubt; see the notes after the results.", "values": {"powder_d_pm_per_V": 69.6, "largest_d_with_pump_and_harmonic_polarised_alike_pm_per_V": 95.1, "light_polarised_for_that_d": "along [111]", "d_pm_per_V": {"d14": -82.4}, "refractive_index": 3.817, "miller_ratio_pm_per_V": 0.028}, "structure": {"cell": {"a": 6.265}, "sites": [["Hf", "4a", 0, 0, 0], ["Rh", "4c", 0.25, 0.25, 0.25], ["Sb", "4b", 0.5, 0.5, 0.5]], "relaxed_in": "r²SCAN", "starting_structure": "a calculated one from the Open Quantum Materials Database"}, "ground_state": {"method": "r²SCAN", "program": "dft", "energy_above_hull_meV_per_atom": 0, "magnetic_order": "none"}, "notes_on_the_results": {"notes": ["Miller's ratio is the powder's d over the cube of the mean linear susceptibility. The run bounds its own numerical error at 0.01 pm/V in an entry of d.", "The remaining notes are on the crystal's structure and ground state.", "Learned potentials relaxed some other structures of this formula and put them higher, and DFT didn't calculate them, so one may still be lower."]}, "run_times": {"this_property": ["r²SCAN DFPT Raman tensors and χ⁽²⁾ with their ground state (3 atoms, 5×5×5 k-mesh, 8×8×8 k-mesh for the density and further k-points of its own for the field's response): 61 s on 16 vCPUs (AMD EPYC)."]}}